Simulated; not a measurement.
{"material": "amorphous Si₇₈Y₂₂ oxynitride with 73% N", "nominal_atomic_percent": {"N": 42.39, "O": 15.68, "Si": 32.71, "Y": 9.23}, "how_its_cells_were_made": "The learned potential PET-MAD-S 1.6 cooled 6 melts of about 99 atoms (starting temperature 3700 to 4000 K) at 81 to 89 K/ps, with its pressure corrected to DFT's, to 45% of their starting temperature, and then to 300 K in a few ps. VASP, in r²SCAN+rVV10 without spin, then relaxed each glass's atoms and volume at 0 K. Springs kept the hot anions from pairing. So fast a quench leaves more disorder than a real glass has, and the composition may really crystallise or unmix.", "cell": "Number 3 of 6. One cell's values scatter about the glass's.", "atoms_in_the_cell": {"N": 41, "O": 16, "Si": 32, "Y": 9}, "structure": {"method": "A learned potential's quench, last relaxed in r²SCAN+rVV10 by our DFT code.", "cubic_cell_side_angstrom": 10.471, "positions_angstrom": {"N": [[7.87, 7.36, 1.08], [6.58, 3.32, 0.16], [2.92, 10.34, 7.96], [7.22, 10.26, 8.05], [1.28, 8.81, 5.95], [8.3, 8.37, 6.22], [4.85, 4.97, 6.55], [5.06, 0.39, 6.43], [3.31, 2.56, 7.15], [3.26, 7.06, 4.78], [1.98, 0.61, 0.57], [0.55, 6.06, 5.48], [1.08, 3.4, 1.43], [0.82, 2.35, 8.5], [4.72, 3.87, 9.08], [5.49, 7.79, 5.92], [0.46, 1.37, 3.47], [8.62, 2.39, 9.23], [1.49, 7.67, 3.28], [5.62, 6.05, 10.43], [3.83, 7.13, 1.79], [8.93, 4.75, 0.16], [7.01, 2.65, 6.84], [2.23, 4.99, 3.42], [3.01, 7.5, 7.72], [5.67, 8.87, 0.27], [7.47, 10.07, 2.08], [0.53, 6.43, 8.9], [3.83, 9.92, 2.39], [4.65, 1.65, 0.87], [7.2, 4.82, 8.2], [1.27, 3.15, 5.48], [2.25, 4.68, 7.82], [7.42, 4.99, 2.53], [3.88, 4.35, 1.43], [9.99, 3.99, 3.71], [9.01, 2.2, 1.55], [1.07, 9.19, 8.91], [9.56, 8.8, 3.03], [7.56, 5.13, 5.47], [6.84, 7.66, 8.68]], "O": [[9.68, 0.89, 7.0], [9.96, 6.2, 2.16], [0.25, 8.23, 0.72], [5.58, 1.36, 8.9], [5.37, 5.68, 4.09], [2.94, 2.28, 3.03], [9.25, 8.21, 8.65], [2.83, 5.94, 10.03], [9.45, 3.97, 7.19], [6.09, 1.67, 3.49], [2.68, 0.78, 5.27], [9.59, 0.25, 9.84], [7.34, 7.44, 3.8], [3.31, 8.98, 10.23], [8.34, 0.83, 4.48], [6.42, 9.65, 4.43]], "Si": [[8.15, 3.4, 8.0], [7.03, 5.71, 3.96], [6.16, 4.7, 9.56], [5.12, 2.49, 10.01], [0.12, 7.97, 9.54], [0.85, 4.68, 4.51], [6.31, 1.06, 7.37], [6.59, 7.5, 10.35], [7.88, 8.73, 7.89], [8.53, 5.74, 1.47], [0.12, 7.67, 2.32], [10.31, 2.87, 2.49], [6.93, 8.3, 5.25], [3.86, 4.06, 7.64], [4.05, 5.83, 0.65], [2.84, 6.61, 3.13], [2.26, 10.14, 9.67], [8.35, 3.17, 0.32], [1.65, 3.11, 7.23], [2.5, 3.82, 2.2], [3.34, 0.87, 1.57], [9.92, 1.32, 8.6], [2.19, 6.26, 8.52], [4.2, 8.76, 1.17], [6.5, 4.45, 6.6], [4.67, 6.36, 5.48], [7.1, 0.44, 3.52], [1.99, 8.88, 7.5], [8.01, 8.49, 2.38], [1.81, 1.88, 4.35], [1.53, 7.39, 5.06], [3.54, 0.97, 6.8]], "Y": [[5.7, 3.42, 2.37], [0.61, 4.22, 9.89], [9.32, 6.24, 7.03], [9.88, 9.91, 5.25], [7.11, 0.28, 10.38], [9.1, 2.73, 5.3], [4.9, 8.78, 8.27], [4.15, 9.47, 4.6], [10.29, 0.17, 1.47]]}}, "density": {"method": "The volume that VASP's r²SCAN+rVV10 gave after the learned potential's quench.", "known_error": "It was 4% from the measured density (root mean square) in 45 oxide glasses and dense films.", "g_per_cm3": 3.66}, "thermal_conductivity": {"method": "Calculated by the harmonic theory of Allen and Feldman, in r²SCAN+rVV10 without spin, by our plane-wave PAW DFT code. That relaxed the cell's atoms again at its volume, to 0.003 eV/Å, and found its force constants by perturbation theory, at 500 eV and Γ. They were interpolated to 4×4×4 wavevectors, with the long-ranged forces of the Born charges. A mode's diffusivity sums its couplings to the others by the heat flux, and we gave that sum's delta function a Gaussian's standard deviation of 1.6 meV, which is four spacings of the lower half of the modes. The modes have Bose–Einstein statistics, and the structure is frozen at every temperature. Anharmonicity, the long free paths of sound waves, any electrons' heat and a film's interfaces are left out.", "known_error": "It usually reads low, and it failed its check on films. For about 55 bulk oxide glasses at room temperature, it gave a median 0.8 of the measured value, and 0.65 to 1.1 for eight in ten. About a quarter of those were measured as diffusivities, which we multiplied by our own heat capacities. For 19 oxide and nitride films the median was 0.8 too, but that range was 0.5 to 1.6, and it predicted the changes between one laboratory's films no better than assuming none. In–Zn and In–Ga–Zn oxides read 0.45 to 0.75, and no oxide of Hf or Zr could be checked. Other temperatures are nearly unchecked, and the cold values can be much lower still, as Si₃N₄'s was at 100 K.", "at_300_k_w_per_m_k": 1.04, "along_x_y_and_z_at_300_k_w_per_m_k": [1.04, 1.04, 1.03], "by_temperature_w_per_m_k": {"100 K": 0.419, "150 K": 0.644, "200 K": 0.815, "250 K": 0.943, "300 K": 1.04, "400 K": 1.17, "500 K": 1.24, "600 K": 1.29}}, "dielectric_response": {"method": "Perturbation theory in r²SCAN+rVV10 by our DFT code, on a shifted 2×2×2 mesh, with the ions' part from the harmonic modes at Γ. One soft mode can dominate that part in a cell.", "known_error": "These weren't themselves checked against measurements. In 356 oxide cells both constants were a median 2% above those of a method in VASP, whose static constant erred by about 25% against measured oxides. That one was 1.6 to 1.8 times too high for five of nine films with much La or Zr, and only 0.4 to 0.6 of the four highest measured constants, those of Nb₂O₅, SrTa₂O₆, LaLuO₃ and a bismuth borate.", "electronic_dielectric_constant": 4.14, "static_dielectric_constant": 12.2, "mean_born_charges_e": {"N": -2.5, "O": -2.21, "Si": 3.26, "Y": 3.75}}, "run_times": ["r²SCAN+rVV10 relaxation, perturbation theory with a field and Allen–Feldman sums in our DFT code (98 atoms): 353 s on 16 vCPUs (AMD EPYC)."]}